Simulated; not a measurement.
{"formula": "GdCu3Fe4O12", "space_group": "Im-3", "property": "magnetic ground state among collinear orders", "method": {"name": "r²SCAN+U (U = 3 eV on Cu and 2.5 eV on Fe)", "program": "dft", "known_error": "On oxides and halides with a U in our tests, it told rightly whether a magnet has a net moment or is an antiferromagnet in 158 of 184, missed measured ordered moments by 0.3 μB on average, and gave an order to 10 of 11 that really have none. Its competing phases and elements may have used one too. Put on one zero, their energies agreed within 0.13 meV per atom in nine of ten, but about one magnetic run in fifty ended in another state."}, "notes": ["The moments are spins alone, and a site's is that within a sphere whose radius is about 0.4 of its atom's shortest bond.", "The measured crystal that matches it was made under high pressure, and may be only metastable at normal pressure.", "In our tests on oxides, the gap in r²SCAN with a U missed measured ones by 0.5 eV on average, and was about as often too wide as too narrow."], "caution": "Some of these results are doubtful; see the notes after them.", "values": {"magnetic_order": "antiferromagnetic", "kind_of_order_is_decided_in_this_method": true, "net_moment_μB_per_formula_unit": 0.0, "site_moments_μB": {"Gd": [6.93, -6.93], "Fe": [3.9, -3.9]}, "list_of_orders": [{"order": "the ground state's order (spins opposed in all of the Fe–Fe pairs at 3.70 Å and half of the Fe–Gd pairs at 3.20 Å)", "energy_meV_per_magnetic_atom": -159}, {"order": "spins opposed in 2/3 of the Fe–Fe pairs at 3.70 Å and half of the Fe–Gd pairs at 3.20 Å", "energy_meV_per_magnetic_atom": -114}, {"order": "spins opposed in half of the Fe–Fe pairs at 3.70 Å and 3/4 of the Fe–Gd pairs at 3.20 Å", "energy_meV_per_magnetic_atom": -89}, {"order": "Fe opposed to Gd (spins opposed in none of the Fe–Fe pairs at 3.70 Å and all of the Fe–Gd pairs at 3.20 Å)", "energy_meV_per_magnetic_atom": -8.5}, {"order": "parallel spins", "energy_meV_per_magnetic_atom": 0}]}, "structure": {"cell": {"a": 7.381}, "sites": [["Gd", "2a", 0, 0, 0], ["Cu", "6b", 0, 0.5, 0.5], ["Fe", "8c", 0.25, 0.25, 0.25], ["O", "24g", 0, 0.1659, 0.3088]], "relaxed_in": "r²SCAN+U (U = 3 eV on Cu and 2.5 eV on Fe)", "starting_structure": "a measured one from the Crystallography Open Database"}, "ground_state": {"method": "r²SCAN+U", "program": "dft", "energy_above_hull_meV_per_atom": 35}, "notes_on_the_results": {"notes": ["By their coarse meshes of k-points, the list's energies can be several meV off.", "Fe spins are opposed in all of the Fe–Fe pairs at 3.69 Å and in none at 5.22 Å. Gd spins are opposed in all of the Gd–Gd pairs at 6.39 Å and in none at 7.38 Å. The spins form (111) layers 1.1 Å apart, two up and two down.", "This is the lowest state found from 27 collinear starts. The list's distances and energies, per Gd or Fe atom, are from rougher runs with fewer k-points, on the structure relaxed from parallel spins. With the two compared states relaxed and with the full k-points, this state lies 161 meV per Gd or Fe atom below parallel spins. The list leaves out further states, from −85 up. In the list, the states at −89, −8.5 and 0 are metals.", "The electrons with a U may settle in several states, and this is the lowest that a search found in this cell."]}}